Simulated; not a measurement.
{"step": "Al(N(CH3)2)3* + RuCl4* → Al(N(CH3)2)3Cl* + RuCl3*", "face": "RuAl(110)", "about": "Part of a network of reactions for the thermal atomic layer deposition of RuAl on itself. The slab was cut from the crystal at rev-vdW-DF2's lattice (a = 2.993 Å), and is 6.3 Å thick, with its lowest 50% of atoms held and Al and Ru outermost. In rev-vdW-DF2 its surface energy is 42% above that of the lowest face that was tried, (100), at chemical potentials midway between those of the film's equilibria with its two neighbouring solids. In rev-vdW-DF2's tests of this slab with Cl, CO and an adatom, a finer k-mesh than the energies' moved an energy of adsorption by up to 0.007 eV (0.4%), a wider cell (where the site was the same) by 0.01 eV (0.6%), and more held layers by 0.05 eV (2.7%), where the percentages are of those energies' mean size. The clean slab has no moment in rev-vdW-DF2, but r²SCAN+rVV10 has a magnetic state that is 1 meV an atom lower, which isn't used.", "method": "Plane-wave PAW DFT in our DFT code. rev-vdW-DF2 made the structures and vibrations, from starts that learned potentials proposed, and r²SCAN+rVV10, optB88-vdW and RPBE are single points on those structures. optB88-vdW is close kin to rev-vdW-DF2, so their agreement shows little, and RPBE has no dispersion, so it binds large fragments too weakly. A star marks what is adsorbed. Each fragment is alone in its cell on a clean face, where a film that grows is crowded and rough. Energies are electronic, with no zero-point energy unless they say so. The slab is Al56Ru56, with its lowest 56 atoms held, in a cell of 1.77 nm² by 25 Å, with a dipole correction. Its k-mesh is 2×2 shifted for structures and 3×3 shifted for energies, which are extrapolated from a Gaussian smearing of 0.2 eV. Each energy had a search for lower electronic states. rev-vdW-DF2's also tested for a magnet, and the other methods have spin only where it found one. Wavenumbers are with the slab held still, so by the reduced mass the stretch of a bond to one of its atoms is too low, by up to about half where that atom is much the lighter. Reactants and products are each at their lowest found, and apart, from runs that aren't among those timed here. For a metal complex that any cycle doses, a whole silane, H2, O2, O3 and N2O, that is only among the forms in which it lands from the gas. Atoms count as bonded within 1.22 times the sum of their covalent radii plus 0.1 Å, and hollows of different stacking aren't told apart.", "search": "The learned potential PET-MAD began 36 scans and 80 guesses with the bonds half made, and refined the lowest, which it also tried at 24 other places. Another learned potential climbed from 32 copies of the lowest tops. DFT tried 3 of the lowest paths, and a lower one may exist. Moves between sites and conformers are taken to be faster than the step. One calculator jumped between all these structures, which is the likely cause of any warning on its trajectory's energy.", "known_errors": ["Against 15 barriers of small molecules on Ru, Rh, Ir and NiAl, derived from measurements (three are those of functionals that match molecular beams, one of them RPBE), the mean absolute error was 0.41 eV (46% of the mean size) in rev-vdW-DF2, 0.50 (55%) in r²SCAN+rVV10, 0.35 (39%) in optB88-vdW and 0.16 (18%) in RPBE. On average rev-vdW-DF2 put the 7 from the gas 0.56 eV (77%) too low, the 5 splittings on the surface 0.29 eV (31%) too low and the 3 recombinations 0.28 eV (22%) too high. In rev-vdW-DF2, 29 differences between them of over 0.2 eV (0.87 on average) were 58% off, and 86% had the right sign. So rev-vdW-DF2 missed our pass mark (0.2 eV and 25%, with differences under 50% off and 85% right in sign). RPBE met it. Trends between faces are barely tested. No measured case had a halogen, a precursor or a large ligand, or was on Mo or a silicide.", "In all 26 whole reactions that were checked against tabulated enthalpies (of metal halides, carbonyls and RuO₄), all four methods put the way from the gaseous precursor to the film too far uphill, by a mean 1.6 to 1.9 eV a molecule (47% to 57% of the mean size). Their spread doesn't show this error, and how it's shared among the steps is unknown.", "A random 162 steps were searched again on PET-MAD alone, about three times as hard and from another seed. In rev-vdW-DF2 its top was over 0.1 eV lower (about 14% of a typical barrier) in 24, and that much higher in 11. Only 10 of the lower ones were converged saddles that lead to the products, and those were at most 0.5 eV lower.", "As a test of the program alone, VASP made r²SCAN+rVV10 single points on the same structures for 1099 steps of smaller fragments without spin. Its barriers differed from our DFT code's by a mean 0.004 eV (0.6% of their mean size), and by at most 0.03."], "outcome": "The top is a saddle that was converged on DFT's forces, with a negative curvature along its mode. DFT relaxations from its two sides gave the structures before and after it. Those could stop at 0.05 eV/Å, so either may be a shelf and no true minimum.", "top_above_the_reactants_eV": {"rev-vdW-DF2": 1.06, "r²SCAN+rVV10": 1.21, "optB88-vdW": 0.97, "RPBE": 0.97, "range": "0.24 eV, 23% of their mean size (0.24 eV without RPBE)"}, "reaction_energy_eV": {"rev-vdW-DF2": 0.63, "r²SCAN+rVV10": 0.64, "optB88-vdW": 0.59, "RPBE": 0.87, "range": "0.28 eV, 41% of their mean size (0.05 eV without RPBE)", "signs": "agree"}, "rates": {"about": "By transition-state theory, at kT/h over the highest in free energy of the top and the two sides, with no tunnelling, diffusion or count of equivalent paths. Where two fragments meet, a constant is per site, and is to be multiplied by both coverages. The adsorbate's atoms vibrate harmonically on a rigid slab, with imaginary modes and those under 50 cm⁻¹ raised to that, which understates the entropy of what is loosely bound.", "°C": [200, 300, 400], "forward": {"rev-vdW-DF2_zero_point_change_to_the_top_eV": 0.03, "rev-vdW-DF2_prefactor_over_the_top_at_300_°C_per_s": "6.0e+13", "log10_rate_constant_per_s": {"rev-vdW-DF2": [2.1, 4.2, 5.6], "r²SCAN+rVV10": [0.5, 2.9, 4.5], "optB88-vdW": [3.0, 5.0, 6.3], "RPBE": [3.0, 4.9, 6.3], "range": [2.5, 2.1, 1.8], "range_without_RPBE": [2.5, 2.1, 1.8]}}, "backward": {"rev-vdW-DF2_zero_point_change_to_the_top_eV": -0.01, "rev-vdW-DF2_prefactor_over_the_top_at_300_°C_per_s": "2.7e+13", "log10_rate_constant_per_s": {"rev-vdW-DF2": [8.8, 9.7, 10.3], "r²SCAN+rVV10": [7.4, 8.5, 9.3], "optB88-vdW": [9.5, 10.2, 10.7], "RPBE": [12.4, 12.6, 12.7], "range": [5.0, 4.1, 3.4], "range_without_RPBE": [2.1, 1.7, 1.4]}}}, "in_rev-vdW-DF2": {"apart": {"Al(N(CH3)2)3*": "Al to 1 Al and 2 Ru; N to 1 Ru (×2); H to 1 Ru", "RuCl4*": "Ru to 1 Al; Cl to 1 Ru (×4)", "Al(N(CH3)2)3Cl*": "Al to 1 Al and 2 Ru; N to 1 Ru (×2); N to 1 Al", "RuCl3*": "Ru to 2 Al and 2 Ru; Cl to 1 Ru; Cl to 2 Ru (×2)"}, "along_the_path": {"before": {"eV_against_the_top_on_the_structures_mesh": -1.15, "parting_Ru29–Cl30_Å": 2.36, "forming_Al1–Cl30_Å": 4.32, "bonded": "Al to 1 Al and 2 Ru; N to 1 Ru (×2); Ru to 1 Al and 1 Ru; Cl to 1 Ru (×4)"}, "top": {"eV_against_the_top_on_the_structures_mesh": 0.0, "parting_Ru29–Cl30_Å": 3.56, "forming_Al1–Cl30_Å": 2.58, "bonded": "Al to 1 Al and 2 Ru; N to 1 Ru (×2); Ru to 1 Al and 2 Ru; Cl to 1 Al and 2 Ru; Cl to 1 Ru (×2); Cl to 1 Al and 1 Ru"}, "after": {"eV_against_the_top_on_the_structures_mesh": -0.43, "parting_Ru29–Cl30_Å": 3.67, "forming_Al1–Cl30_Å": 2.22, "bonded": "N to 1 Ru (×2); Ru to 1 Al and 2 Ru; Cl to 1 Al; Cl to 1 Al and 2 Ru; Cl to 1 Al and 1 Ru; Cl to 1 Ru"}}, "at_the_top": {"bonds_to_the_slab_Å": {"Al1–Ru(s)": [3.06, 3.15], "Al1–Al(s)": [3.09], "N6–Ru(s)": [2.24], "N24–Ru(s)": [2.19], "Ru29–Al(s)": [2.33], "Ru29–Ru(s)": [2.5, 2.92], "Cl30–Al(s)": [2.52], "Cl30–Ru(s)": [2.63, 2.64], "Cl31–Ru(s)": [2.43], "Cl32–Ru(s)": [2.56], "Cl32–Al(s)": [2.7], "Cl33–Ru(s)": [2.4]}, "own_bonds_Å": {"Al1–N6": 1.92, "C2–N6": 1.48, "N6–C7": 1.48, "Al1–N15": 1.83, "C11–N15": 1.45, "N15–C16": 1.46, "Al1–N24": 1.92, "C20–N24": 1.48, "N24–C25": 1.48, "Al1–Cl30": 2.58, "Ru29–Cl31": 2.57, "Ru29–Cl32": 2.39, "Ru29–Cl33": 2.31}, "bader_charge_e": -1.92, "bader_charges_e": {"Al1": 2.37, "C2": 0.29, "N6": -1.28, "C7": 0.3, "C11": 0.36, "N15": -1.37, "C16": 0.35, "C20": 0.29, "N24": -1.26, "C25": 0.28, "Ru29": 0.05, "Cl30": -0.73, "Cl31": -0.5, "Cl32": -0.56, "Cl33": -0.46}, "work_function_eV": {"clean": 4.91, "with_it": 4.47}, "d_band_centre_of_the_bonded_atoms_when_clean_eV": -0.83, "largest_move_of_a_slab_atom_Å": 0.29, "wavenumbers_cm-1": "56i 44 52 58 65 67 75 89 92 106 117 123 134 139 145 158 159 170 182 191 201 208 210 216 218 228 242 246 247 254 262 290 308 310 332 339 345 376 385 388 468 486 531 590 595 887 889 965 989 994 1050 1056 1062 1078 1085 1090 1109 1119 1121 1138 1184 1187 1242 1370 1374 1390 1394 1397 1399 1408 1415 1420 1421 1428 1431 1434 1438 1443 1447 1452 1468 2734 2839 2850 2852 2870 2871 2874 2880 2923 2925 2928 2930 2983 3001 3009 3023 3024 3035", "structure_Å": "Al1 0.00 0.00 2.75; C2 2.20 1.78 2.88; H3 2.73 0.83 2.70; H4 2.75 2.59 2.34; H5 2.26 2.00 3.96; N6 0.80 1.72 2.41; C7 0.12 2.93 2.93; H8 0.10 2.94 4.03; H9 -0.91 3.01 2.56; H10 0.67 3.83 2.60; C11 0.68 0.46 5.54; H12 1.73 0.30 5.88; H13 0.04 0.33 6.44; H14 0.59 1.50 5.23; N15 0.29 -0.46 4.49; C16 0.30 -1.82 5.02; H17 1.31 -2.12 5.36; H18 -0.03 -2.56 4.28; H19 -0.37 -1.90 5.90; C20 -2.33 -1.61 2.94; H21 -1.67 -2.44 2.62; H22 -2.34 -1.57 4.05; H23 -3.35 -1.83 2.58; N24 -1.86 -0.32 2.38; C25 -2.70 0.72 3.04; H26 -2.54 0.70 4.13; H27 -2.48 1.72 2.65; H28 -3.77 0.52 2.84; Ru29 4.86 -2.49 1.87; Cl30 1.33 -2.10 2.05; Cl31 7.31 -3.09 2.32; Cl32 4.47 -4.82 2.30; Cl33 5.24 -0.31 2.51; Al(s) 0.62 -1.00 -0.11; Ru(s) 0.72 1.52 0.19; Ru(s) -1.82 -0.27 0.19; Al(s) 5.71 -2.85 -0.26; Ru(s) 3.13 -2.08 0.12; Ru(s) 5.56 -0.26 0.13; Ru(s) 0.76 -3.65 0.01; Ru(s) 8.08 -3.72 0.10; Al(s) 3.12 -4.64 -0.03; Ru(s) 5.55 -5.45 0.07"}}, "notes": ["Whatever has over nine atoms other than H is in a wider cell than the rest. Each energy is taken against its own cell's clean slab.", "Past the top further bonds part, to give Al(N(CH3)2)3Cl* + RuCl2* + Cl*, so the path doesn't end at the equation's products, and any backward rate follows only from detailed balance."], "run_times": ["a search for a fragment's poses with the learned potential PET-MAD (140 atoms): 1,698 s on 16 vCPUs (Intel Xeon).", "a search for a step's saddles with the learned potential PET-MAD (145 atoms): 5,680 s on 16 vCPUs (AMD EPYC).", "rev-vdW-DF2 search for a saddle and its ends in our DFT code, with the learned potential PET-MAD choosing the steps (145 atoms): 3,368 s on 16 vCPUs (Intel Xeon).", "rev-vdW-DF2 relaxation of a slab in our DFT code (112 atoms): 59 s on 16 vCPUs (Intel Xeon).", "rev-vdW-DF2 single point on a slab in our DFT code, with a search for lower electronic states, 3 runs (112 to 145 atoms): 43 to 1,091 s each on 16 vCPUs (AMD EPYC, Intel Xeon).", "r²SCAN+rVV10 single point on a slab in our DFT code, with a search for lower electronic states, 2 runs (112 to 145 atoms): 177 to 447 s each on 16 vCPUs (AMD EPYC, Intel Xeon).", "optB88-vdW single point on a slab in our DFT code, with a search for lower electronic states, 2 runs (112 to 145 atoms): 202 to 302 s each on 16 vCPUs (Intel Xeon).", "RPBE single point on a slab in our DFT code, with a search for lower electronic states, 2 runs (112 to 145 atoms): 69 to 112 s each on 16 vCPUs (AMD EPYC, Intel Xeon).", "searches for saddles and their ends with a learned potential, and not DFT (145 atoms): 13 s on one shared H100.", "rev-vdW-DF2 force constants of an adsorbate by finite differences in our DFT code, 6 runs (145 atoms): 718 to 1,759 s each on 16 vCPUs (AMD EPYC, Intel Xeon)."]}